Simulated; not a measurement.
{"formula": "CsNa2BN2", "space_group": "I4/mmm", "property": "effective masses", "method": {"name": "r²SCAN without spin–orbit coupling or phonons, as the bare bands' conductivity masses, averaged over each edge's carriers at 300 K", "program": "The DFT code and BoltzTraP2 26.3.1", "known_error": "In our tests against HSE06 with spin–orbit coupling, r²SCAN's mean masses were 8% off for the electrons of 12 semiconductors and 13% off for the holes of nine, which were mostly too light."}, "notes": ["A carrier's mass is the harmonic mean over directions.", "The distance to the next band is the least at one k-point, among the states within 0.1 eV of the edge.", "Coordinates of k are in the reciprocal axes of the conventional cell.", "The remaining notes are on the crystal's structure and ground state.", "The gap in r²SCAN is typically 20 to 30% too narrow, by our tests."], "values": {"electron_mass_mₑ": 0.45, "electron_masses_by_direction_mₑ": {"in the ab plane": 0.37, "along c": 0.87}, "electron_density_of_states_mass_mₑ": 0.58, "effective_density_of_conduction_states_at_300_K_per_cm3": 1.1e+19, "conduction_bottom_at": "Γ", "distance_to_the_next_conduction_band_eV": 0.23, "hole_mass_mₑ": 2.7, "hole_masses_by_direction_mₑ": {"in the ab plane": 5.2, "along c": 1.4}, "hole_density_of_states_mass_mₑ": 7.3, "effective_density_of_valence_states_at_300_K_per_cm3": 5e+20, "valence_top_at": "zone-boundary point k = (0, 0, 1)", "distance_to_the_next_valence_band_eV": 0.0}, "structure": {"cell": {"a": 4.502, "c": 9.83}, "sites": [["Cs", "2a", 0, 0, 0], ["Na", "4d", 0, 0.5, 0.25], ["B", "2b", 0, 0, 0.5], ["N", "4e", 0, 0, 0.3629]], "relaxed_in": "r²SCAN", "starting_structure": "a calculated one, made by putting other elements into a structure from the Materials Project or the Crystallography Open Database and relaxing it with the learned potential PET-OMat"}, "ground_state": {"method": "r²SCAN", "program": "dft", "energy_above_hull_meV_per_atom": 0, "magnetic_order": "none"}, "notes_on_the_results": {"notes": ["Two bands meet at the valence top, to within 5 meV."]}, "run_times": {"this_property": ["r²SCAN single point with band energies, 7 runs (6 atoms, 5×5×5 k-mesh): from 4 s (bands at 1 k-point) to 13 s (bands at 320 k-points) on 4 vCPUs (Intel Xeon), summing to 60 s.", "BoltzTraP2, band interpolation and Boltzmann transport (6 atoms, 4 bands, 602 irreducible k-points): 30 s on 4 vCPUs (Intel Xeon).", "Together these used 6.0 vCPU-minutes."]}}